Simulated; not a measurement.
{"formula": "Y2AuSn", "space_group": "Amm2", "property": "core-level shift in X-ray photoemission", "of": {"line": "Y 3d", "reference": "yttrium, in space group 194"}, "method": {"name": "r²SCAN without spin–orbit coupling, with a core electron lifted to the Fermi level on one atom in a supercell of 48 atoms, and the valence electrons relaxed (ΔSCF). Our own script subtracts the reference crystal's result", "program": "VASP 6.6.1", "known_error": "In our tests on 43 lines of metals it missed the measured shifts by 0.3 eV on average, and Pd's and Pt's in intermetallics were about 0.6 too high."}, "notes": ["The sites of Y are numbered as the structure lists them, and a value without a site is the mean over its atoms.", "A positive shift is a higher binding energy than the reference's. The initial-state part is from the level's depth in the ground state, and the screening part is positive where the hole is screened less well than in the reference. Satellites, vibrations and surfaces are left out.", "The level's depth is from the crystal's own cell, and the screening part from two runs of the supercell with the same settings, with the hole and without. There the hole's atom is a species of its own, and the others may have softer PAW files.", "The reference was calculated at its measured structure."], "values": {"binding_energy_from_the_fermi_level_eV": 156.5, "binding_energy_shift_eV": 0.7, "initial_state_part_eV": 0.47, "screening_part_eV": 0.23, "binding_energy_from_the_fermi_level_by_site_eV": {"Y1": 156.38, "Y2": 156.63}, "binding_energy_shift_by_site_eV": {"Y1": 0.58, "Y2": 0.83}, "initial_state_part_by_site_eV": {"Y1": 0.36, "Y2": 0.58}, "screening_part_by_site_eV": {"Y1": 0.22, "Y2": 0.24}, "counted_from": "the Fermi level", "reference_counted_from": "the Fermi level"}, "structure": {"cell": {"a": 4.394, "b": 4.221, "c": 11.234}, "sites": [["Y", "2a", 0, 0, 0], ["Y", "2b", 0.5, 0, 0.2804], ["Au", "2a", 0, 0, 0.7341], ["Sn", "2b", 0.5, 0, 0.562]], "relaxed_in": "r²SCAN", "starting_structure": "a calculated one from the Open Quantum Materials Database"}, "ground_state": {"method": "r²SCAN", "program": "our DFT code", "energy_above_hull_meV_per_atom": 17, "magnetic_order": "none"}, "run_times": {"this_property": ["VASP, r²SCAN ground state with its core levels, 2 runs: 54 s (2 atoms, 3,888 k-points) and 2.8 min (4 atoms, 2,112 k-points) on 16 vCPUs.", "VASP, r²SCAN ΔSCF core-level binding energy from a ground state and a core-hole run, 3 runs (3×3×3 k-mesh): from 9.4 min (36 atoms) to 20 min (48 atoms) on 16 vCPUs, summing to 50 min.", "Together these used 14 vCPU-hours.", "Its runs, timed or not, include those on its reference."]}}